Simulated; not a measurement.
{"formula": "ZnPdPt2O6", "space_group": "Cmmm", "property": "infrared spectrum", "method": {"name": "r²SCAN, from the harmonic vibrations at Γ and the Born charges", "program": "dft", "known_error": "In our tests of r²SCAN on 200 measured infrared and Raman lines of 41 crystals, half of the frequencies were within 1.6% and nine in ten within 7%, soft ones worst, but no intensity was compared with a measurement."}, "notes": ["By symmetry, the optical modes are 3Ag + 3B1g + B2g + 2B3g, seen in Raman spectra alone; 4B1u + 6B2u + 6B3u, seen in infrared spectra alone; and 2Au, seen in neither.", "Only a few kinds of bond are examined in naming a mode's motion, so it may also stretch others.", "The lines are at their harmonic, transverse frequencies. Stability away from Γ wasn't calculated. Intensities are areas, averaged over directions and for a mole of the formula as it's written. A relative one has the largest as 100, and is null where symmetry forbids the line. Brackets give the direction of the field that is absorbed. Only the main shares of the kinetic energy are given.", "The values leave out spin–orbit coupling.", "The remaining notes are on the crystal's structure and ground state.", "The gap of an oxide of Zn, Cd, In or tetravalent Sn in r²SCAN is often half the real one."], "structure": {"cell": {"a": 7.097, "b": 9.95, "c": 3.156}, "sites": [["Zn", "2a", 0, 0, 0], ["Pd", "2b", 0.5, 0, 0], ["Pt", "4f", 0.25, 0.25, 0.5], ["O", "4j", 0, 0.1494, 0.5], ["O", "8p", 0.2108, 0.3719, 0]], "relaxed_in": "r²SCAN", "starting_structure": "a calculated one, made by putting other elements into a structure from the Materials Project or the Crystallography Open Database and relaxing it with the learned potential PET-OMat"}, "values": {"infrared_active_lines": 16, "strongest_line_cm-1": 621, "its_intensity_km_per_mol": 1482, "total_intensity_km_per_mol": 3860, "highest_polar_longitudinal_frequency_cm-1": 738, "lines": [{"frequency_cm-1": 95, "symmetry": "B3u (∥ a)", "relative_intensity": 4, "raman_active": false, "kinetic_energy": "Zn 84%"}, {"frequency_cm-1": 126, "symmetry": "B1u (∥ c)", "relative_intensity": 4, "raman_active": false, "kinetic_energy": "Zn 86%"}, {"frequency_cm-1": 128, "symmetry": "Au", "relative_intensity": null, "raman_active": false, "kinetic_energy": "Pt 91%"}, {"frequency_cm-1": 129, "symmetry": "B2u (∥ b)", "relative_intensity": 8, "raman_active": false, "kinetic_energy": "Zn 50%, Pt 34%"}, {"frequency_cm-1": 164, "symmetry": "B3u (∥ a)", "relative_intensity": 0, "raman_active": false, "kinetic_energy": "Pt 81%"}, {"frequency_cm-1": 165, "symmetry": "B1u (∥ c)", "relative_intensity": 3, "raman_active": false, "kinetic_energy": "Pd 74%, Pt 23%"}, {"frequency_cm-1": 208, "symmetry": "B2u (∥ b)", "relative_intensity": 3, "raman_active": false, "kinetic_energy": "Pt 54%, Zn 39%"}, {"frequency_cm-1": 236, "symmetry": "B3u (∥ a)", "relative_intensity": 0, "raman_active": false, "kinetic_energy": "Pd 62%, Pt 28%"}, {"frequency_cm-1": 274, "symmetry": "B2u (∥ b)", "relative_intensity": 2, "raman_active": false, "kinetic_energy": "Pd 65%, Pt 31%"}, {"frequency_cm-1": 284, "symmetry": "B3g", "relative_intensity": null, "raman_active": true, "kinetic_energy": "O 100%"}, {"frequency_cm-1": 296, "symmetry": "B1g", "relative_intensity": null, "raman_active": true, "kinetic_energy": "O 100%"}, {"frequency_cm-1": 366, "symmetry": "Ag", "relative_intensity": null, "raman_active": true, "kinetic_energy": "O 100%"}, {"frequency_cm-1": 387, "symmetry": "B1u (∥ c)", "relative_intensity": 9, "raman_active": false, "kinetic_energy": "O 94%"}, {"frequency_cm-1": 427, "symmetry": "B2u (∥ b)", "relative_intensity": 1, "raman_active": false, "kinetic_energy": "O 97%"}, {"frequency_cm-1": 488, "symmetry": "Ag", "relative_intensity": null, "raman_active": true, "kinetic_energy": "O 100%"}, {"frequency_cm-1": 518, "symmetry": "B3u (∥ a)", "relative_intensity": 9, "raman_active": false, "kinetic_energy": "O 81%"}, {"frequency_cm-1": 536, "symmetry": "B2u (∥ b)", "relative_intensity": 15, "raman_active": false, "kinetic_energy": "O 85%, Pt 15%"}, {"frequency_cm-1": 560, "symmetry": "B3g", "relative_intensity": null, "raman_active": true, "kinetic_energy": "O 100%", "motion": "stretches Pt–O"}, {"frequency_cm-1": 572, "symmetry": "B2g", "relative_intensity": null, "raman_active": true, "kinetic_energy": "O 100%", "motion": "stretches Pt–O"}, {"frequency_cm-1": 609, "symmetry": "Au", "relative_intensity": null, "raman_active": false, "kinetic_energy": "O 91%", "motion": "stretches Pt–O"}, {"frequency_cm-1": 621, "symmetry": "B1u (∥ c)", "relative_intensity": 100, "raman_active": false, "kinetic_energy": "O 89%", "motion": "stretches Pt–O"}, {"frequency_cm-1": 622, "symmetry": "B3u (∥ a)", "relative_intensity": 62, "raman_active": false, "kinetic_energy": "O 96%", "motion": "stretches Pt–O"}, {"frequency_cm-1": 631, "symmetry": "B1g", "relative_intensity": null, "raman_active": true, "kinetic_energy": "O 100%", "motion": "stretches Pt–O"}, {"frequency_cm-1": 692, "symmetry": "B1g", "relative_intensity": null, "raman_active": true, "kinetic_energy": "O 100%", "motion": "stretches Pd–O and Pt–O"}, {"frequency_cm-1": 703, "symmetry": "B2u (∥ b)", "relative_intensity": 31, "raman_active": false, "kinetic_energy": "O 91%", "motion": "stretches Pd–O and Pt–O"}, {"frequency_cm-1": 725, "symmetry": "Ag", "relative_intensity": null, "raman_active": true, "kinetic_energy": "O 100%", "motion": "stretches Pd–O and Pt–O"}, {"frequency_cm-1": 732, "symmetry": "B3u (∥ a)", "relative_intensity": 8, "raman_active": false, "kinetic_energy": "O 90%", "motion": "stretches Pd–O and Pt–O"}]}, "ground_state": {"method": "r²SCAN", "program": "dft", "energy_above_hull_meV_per_atom": 0, "magnetic_order": "none"}, "notes_on_the_results": {"notes": ["The Born charges, as means over directions and each element's atoms, are 2.49 for Zn, 1.02 for Pd, 2.68 for Pt and −1.48 for O. A line's dipole needn't follow from the mean Born charges, since their principal values run from 2.06 to 3.24 for Zn, from −0.75 to 1.98 for Pd, from 0.30 to 4.77 for Pt and from −2.75 to −0.31 for O."]}, "run_times": {"this_property": ["r²SCAN DFPT Γ-point phonons, permittivity and Born charges with their ground state (10 atoms, 240 k-points, further k-points of its own for the field's response): 52 s on 16 vCPUs (AMD EPYC)."]}}